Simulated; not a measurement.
{"formula": "HfTi3N4", "space_group": "Cmmm", "property": "surface energy and work function", "of": {"face": "(1 1 0)", "termination": "half a plane of HfTi, with 2 N at 1.27 Å beneath it as cut"}, "method": {"name": "r²SCAN on a slab", "program": "dft", "known_error": "In our r²SCAN tests, work functions were 0.2 eV too low on average and up to 0.7 (37 faces of 16 crystals), and five elements' mean surface energies within 21% of measurement; compounds' are untested."}, "notes": ["The surface stress is rough: in our test on one face of a metal, it went from 0.8 to 1.9 N/m with the mesh and the thickness.", "The cut leaves half of one plane on each side, and a face that ends in a whole plane can have very different values.", "The slab is bare and stoichiometric. A learned potential (PET-OMat) chose its cut and starting positions, from which r²SCAN relaxed it. A reconstruction may have been missed, and no other thickness was tried.", "The values leave out spin–orbit coupling."], "values": {"surface_energy_J_per_m2": 3.02, "work_function_eV": 4.01, "tensile_surface_stress_averaged_over_directions_N_per_m": 1.4, "outer_atoms_move_out_from_slab_middle_A": {"Ti": -0.38, "Hf": -0.16}}, "structure": {"cell": {"a": 6.098, "b": 8.631, "c": 3.06}, "sites": [["Hf", "2a", 0, 0, 0], ["Ti", "2b", 0.5, 0, 0], ["Ti", "4f", 0.25, 0.25, 0.5], ["N", "4h", 0.2571, 0, 0.5], ["N", "4i", 0, 0.2537, 0]], "relaxed_in": "r²SCAN", "starting_structure": "a calculated one from the Alexandria database", "slab": {"atoms": 48, "thickness_A": 14.9, "surface_cell": {"a": 5.28, "b": 6.12, "gamma": 90.0}}}, "ground_state": {"method": "r²SCAN", "program": "dft", "energy_above_hull_meV_per_atom": 31, "magnetic_order": "none"}, "notes_on_the_results": {"notes": ["The cut breaks 30.9 Hf–Ti (3.05 Å), 24.7 Ti–Ti (3.05 to 3.06 Å), 18.6 Hf–N (2.19 Å), 18.6 Ti–N (2.16 Å) and 6.2 Hf–Hf (3.06 Å) bonds per nm², for the two new faces together.", "Another cut of this face gives 3.12 J/m²."]}, "run_times": {"this_property": ["The learned potential PET-OMat, first guess at the structure, which DFT may not use (8 atoms): 11 s on 4 vCPUs (AMD EPYC).", "The learned potential PET-OMat, screening and relaxations of candidate slabs, 3 runs (at most 112 atoms): from 22 s (1 face) to 2.2 min (13 faces) on 16 vCPUs (AMD EPYC), summing to 3.3 min.", "r²SCAN relaxation in a fixed cell (40 atoms, 36 k-points, cell with vacuum, 6 steps): 4 s on one H100 GPU.", "r²SCAN relaxation in a fixed cell, 3 runs (cell with vacuum): from 23 s (24 atoms, 72 k-points, 5 steps) to 97 s (48 atoms, 42 k-points, 6 steps) on 16 vCPUs (AMD EPYC), summing to 3.5 min.", "r²SCAN single point (40 atoms, 81 k-points, cell with vacuum): 3 s on one H100 GPU.", "r²SCAN single point, 2 runs (8 atoms): 44 s (2,592 k-points) and 47 s (2,511 k-points) on 4 vCPUs.", "r²SCAN single point, 5 runs: from 20 s (24 atoms, 162 k-points, cell with vacuum) to 3.8 min (48 atoms, 99 k-points, cell with vacuum) on 16 vCPUs (AMD EPYC), summing to 6.6 min.", "Together these used 3.7 vCPU-hours and 7 s of an H100.", "These runs were for 4 cuts of its faces together."]}}